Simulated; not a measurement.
{"formula": "Ba13In2", "space_group": "P-1", "property": "orbital make-up of the electronic states", "method": {"name": "r²SCAN, with Löwdin's projections of the states", "program": "our DFT code", "known_error": "In our tests on 61 crystals, our DFT code and VASP agreed within 0.05 eV on a centre and 1 point on a share nine times in ten, but another choice of orbitals often changes a share by 10 to 60% of itself, and typically moves a centre by 0.1 eV, or by 0.3 for an early metal's d and 0.7 for a metal's p."}, "notes": ["Our DFT code projects the states on free atoms' orbitals, made orthogonal by Löwdin's method, and our own script averages over energy, so counts and shares are approximate.", "A shell's centre is the mean energy of the middle 80% of its filled states, over all its element's atoms, and its marks are the means around their 10% and 90% points. Its count includes its share of the bonds, so a formally empty shell has one too.", "Energies are from the Fermi level, and states are counted down to −17 eV. A shell may have gaps between its marks, so its centre is a mean and needn't be a level. Weight in a distant band can pull a mark far out, and the centre too.", "Densities of states are of both spins, and are converged to about 5%, except beside narrow peaks and in dips. Those at the Fermi level are averaged over about 0.1 eV, so beside a steep edge they take in its tail.", "The rest of the states lies in shells that aren't named, such as most elements' outer s, or in no orbital, as between the atoms. Most metals' empty p shells aren't projected on, so their neighbours' counts and shares take in part of that weight.", "The empty d shell of Ba is projected on for the shares, and not for the counts.", "The d shell of Ba is wide enough to take in part of the neighbours' states, so its weight at the Fermi level can be too high.", "These states are calculated without spin–orbit coupling, which would split Ba 5p and In 5p."], "caution": "The crystal's structure or ground state is in some doubt; see the notes after the results.", "values": {"filled_shells": {"Ba 5p": {"electrons_per_atom": 6.0, "centre_eV": -14.68, "lower_mark_eV": -14.9, "upper_mark_eV": -14.4}, "In 5s": {"electrons_per_atom": 1.7, "centre_eV": -4.93, "lower_mark_eV": -5.2, "upper_mark_eV": -3.4}, "In 5p": {"electrons_per_atom": 3.5, "centre_eV": -0.81, "lower_mark_eV": -2.5, "upper_mark_eV": -0.3}}, "states_at_the_fermi_level_per_eV_per_atom": 0.78, "mean_states_per_eV_per_atom_in_ranges_from_the_fermi_level": {"−1.5 to 0 eV": 1.05, "−0.3 to 0 eV": 0.89, "0 to 0.3 eV": 0.94, "0 to 1.5 eV": 1.66}, "shares_at_the_fermi_level_percent": {"Ba 5d": 76, "In 5p": 10, "the rest": 14}, "states_at_the_fermi_level_per_eV_per_atom_of_its_element": {"Ba 5d": 0.68, "In 5s": 0.013, "In 5p": 0.6}}, "structure": {"cell": {"a": 8.293, "b": 10.417, "c": 11.392, "alpha": 114.66, "beta": 92.32, "gamma": 100.95}, "sites": [["Ba", "1a", 0, 0, 0], ["Ba", "2i", 0.0128, 0.4219, 0.6286], ["Ba", "2i", 0.1625, 0.9885, 0.6541], ["Ba", "2i", 0.2311, 0.41, 0.0068], ["Ba", "2i", 0.2955, 0.9124, 0.2532], ["Ba", "2i", 0.4212, 0.7662, 0.843], ["Ba", "2i", 0.5028, 0.658, 0.4254], ["In", "2i", 0.1883, 0.2819, 0.3163]], "relaxed_in": "r²SCAN", "starting_structure": "a calculated one from the Alexandria database"}, "ground_state": {"method": "r²SCAN", "program": "our DFT code", "energy_above_hull_meV_per_atom": 27, "magnetic_order": "antiferromagnetic"}, "notes_on_the_results": {"notes": ["Within 1.5 eV of the Fermi level the density of states, per eV and atom and averaged over about 0.1 eV, is highest (2.07) at +1.05 eV. Within 1.5 eV of the Fermi level it is lowest (0.58) at the lower end of that range.", "The remaining notes are on the crystal's structure and ground state.", "DFT often gives a metal weak moments that the real one lacks, so this one's may not be real."]}, "run_times": {"this_property": ["Our DFT code, r²SCAN single point with density of states, with its SCF unconverged, 2 runs (30 atoms, 36 k-points, 252-point k-mesh for the density of states, spin-polarised): 25 to 29 min each on 16 vCPUs (AMD EPYC).", "Our DFT code, r²SCAN single point with density of states, 2 runs (30 atoms, 36 k-points, 252-point k-mesh for the density of states, spin-polarised): 27 to 38 min each on 32 vCPUs (Intel Xeon).", "Together these used 49 vCPU-hours.", "Of these, the runs added for the analysis of the shells (methods run: r²SCAN) used 21 vCPU-hours.", "Of these, the runs added for the analysis of the Fermi level (methods run: r²SCAN) used 28 vCPU-hours.", "A calculation may also rest on runs that weren't added for it."]}}